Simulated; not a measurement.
{"formula": "Ti12InGa3", "space_group": "Pmmm", "property": "Bader charges", "method": {"name": "r²SCAN, with Bader's analysis of the density", "program": "our DFT code", "known_error": "In our tests on over 100 crystals, our DFT code's and VASP's mean charges of an element differed by 0.01 e in the median, and by about 0.3 e at most, in perchlorates, where our DFT code's match a calculation with all the electrons."}, "notes": ["A Bader charge is not an oxidation state: in a salt it's usually smaller, and in an alloy it also counts how the atoms share the space.", "Our own script averages the atoms' charges, and gives any maximum of the density on a bond between two like atoms of a non-metal or metalloid to those atoms.", "Electrons between the atoms, as in an electride, count as an atom's unless the density has a maximum there.", "The remaining notes are on the crystal's structure and ground state.", "r²SCAN can give a metal moments that are too large, or that the real one lacks, and can choose the wrong order."], "structure": {"cell": {"a": 5.123, "b": 5.12, "c": 10.207}, "sites": [["Ti", "2m", 0, 0.244, 0], ["Ti", "2n", 0, 0.2506, 0.5], ["Ti", "2s", 0.5, 0, 0.1278], ["Ti", "2s", 0.5, 0, 0.3763], ["Ti", "4x", 0.2499, 0.5, 0.2572], ["In", "1f", 0.5, 0.5, 0], ["Ga", "1h", 0.5, 0.5, 0.5], ["Ga", "2q", 0, 0, 0.2509]], "relaxed_in": "r²SCAN", "starting_structure": "a calculated one from the Alexandria database"}, "values": {"mean_charges_e": {"Ti": 0.59, "In": -1.74, "Ga": -1.78}, "mean_basin_volumes_Å3": {"Ti": 14.2, "In": 26.5, "Ga": 23.7}}, "ground_state": {"method": "r²SCAN", "program": "our DFT code", "energy_above_hull_meV_per_atom": 18, "magnetic_order": "antiferromagnetic"}, "run_times": {"this_property": ["Our DFT code, r²SCAN single point with Bader charges (32 atoms, 192 k-points, spin-polarised): 3.7 min on 16 vCPUs (AMD EPYC)."]}}